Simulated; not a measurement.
{"formula": "MgZr(BO3)2", "space_group": "R-3", "property": "dielectric response", "method": {"name": "r²SCAN perturbation theory, at 0 K", "program": "dft", "known_error": "In our tests against measurements, in r²SCAN, electronic permittivities under 5, in transition metals' compounds, were typically 10% off (4 crystals), and static ones under 20 were 4% off (85, mostly measured at room temperature)."}, "notes": ["The indices and the reflectance, at normal incidence, hold well below the gap and above the vibrations, and the polarisability is by Clausius and Mossotti's relation. A single permittivity is a mean over directions, and the single index and the reflectance follow from the mean electronic permittivity. The principal indices are listed lowest first, and the birefringence is their spread.", "Tensors have x along a and y in the plane of a and b, and a Born tensor is that of the atom at its site's listed position, with a row for each direction of the field.", "The listed frequencies are harmonic, at Γ and transverse, with each degenerate set given once. Stability away from Γ wasn't calculated.", "The remaining notes are on the crystal's structure and ground state.", "The gap in r²SCAN is typically 20 to 30% too narrow, by our tests."], "structure": {"cell": {"a": 4.753, "c": 15.169}, "sites": [["Mg", "3a", 0, 0, 0], ["Zr", "3b", 0, 0, 0.5], ["B", "6c", 0, 0, 0.2515], ["O", "18f", 0.0021, 0.2908, 0.2502]], "relaxed_in": "r²SCAN", "starting_structure": "a calculated one, made by putting other elements into a structure from the Materials Project or the Crystallography Open Database and relaxing it with the learned potential PET-OMat"}, "values": {"static_permittivity": 12.4, "electronic_permittivity": 3.39, "ionic_permittivity": 9.01, "refractive_index": 1.84, "principal_refractive_indices": [1.758, 1.881, 1.881], "birefringence": 0.123, "reflectance_below_the_gap": 0.088, "electronic_polarisability_Å3_per_formula_unit": 10.5, "static_permittivity_tensor": [[13.8, 0, 0], [0, 13.8, 0], [0, 0, 9.54]], "electronic_permittivity_tensor": [[3.54, 0, 0], [0, 3.54, 0], [0, 0, 3.09]], "born_charges_e": [{"site": "Mg", "mean": 2.34, "tensor": [[2.22, -0.09, 0], [0.09, 2.22, 0], [0, 0, 2.58]]}, {"site": "Zr", "mean": 5.14, "tensor": [[5.4, -0.53, 0], [0.53, 5.4, 0], [0, 0, 4.62]]}, {"site": "B", "mean": 2.36, "tensor": [[3.06, 0.51, 0], [-0.51, 3.06, 0], [0, 0, 0.97]]}, {"site": "O", "mean": -2.03, "tensor": [[-1.67, 0.09, 0.26], [0.22, -2.9, 0.61], [0.29, 0.44, -1.52]]}], "infrared_active_frequencies_cm-1": [174, 231, 287, 326, 341, 406, 636, 704, 937, 1215], "permittivity_that_each_adds": [3.12, 1.21, 0.07, 0.45, 2.79, 0.26, 0.22, 0.22, 0.01, 0.66], "other_optical_frequencies_cm-1": [239, 323, 398, 481, 644, 742, 945, 1236], "highest_polar_longitudinal_frequency_cm-1": 1396}, "ground_state": {"method": "r²SCAN", "program": "dft", "energy_above_hull_meV_per_atom": 16, "magnetic_order": "none"}, "notes_on_the_results": {"notes": ["Of the 9.01 that the ions add to the mean permittivity, 3.12 comes from the vibration at 174 cm⁻¹ (kinetic energy 56% O and 37% Zr), 2.79 from that at 341 cm⁻¹ (52% O and 36% Mg) and 1.21 from that at 231 cm⁻¹ (65% O and 23% Zr). The polar vibrations' mean frequency, weighted by what each adds and taken over inverse squares, is 239 cm⁻¹.", "The lowest optical vibration's kinetic energy is 56% O and 37% Zr, and the highest one's 76% B and 24% O.", "The structure's symmetry forbids piezoelectricity."]}, "run_times": {"this_property": ["r²SCAN DFPT Γ-point phonons, permittivity and Born charges with their ground state (10 atoms, 100 k-points, further k-points of its own for the field's response): 14 s on 16 vCPUs (AMD EPYC)."]}}